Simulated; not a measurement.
{"formula": "C26H22N6S8", "space_group": "P-1", "property": "electric field gradients and quadrupole couplings", "method": {"name": "r²SCAN+rVV10", "program": "dft", "known_error": "In our tests on 74 crystals, 83 quadrupole couplings of various elements lay typically 10% from the measured ones, and within 25% four times in five, though small ones can be far off."}, "notes": ["The gradients are for atoms at rest. Vzz is the tensor's principal value of largest size. A coupling is the size of eQVzz/h, for the isotope's tabulated quadrupole moment Q (Stone, IAEA, INDC(NDS)-0833, 2021). A site's number counts its element's sites in the structure's order.", "Our tests had no ²H, and no ¹⁴N in a molecule. Where water or a CH₃, NH₃ or NH₄ group turns, a measured coupling is an average, and can be far smaller."], "caution": "Some of these results are doubtful; see the notes after them.", "structure": {"cell": {"a": 7.179, "b": 8.407, "c": 12.32, "alpha": 100.69, "beta": 99.28, "gamma": 90.77}, "sites": [["C", "2i", 0.0326, 0.0609, 0.0455], ["C", "2i", 0.1159, 0.3368, 0.1789], ["C", "2i", 0.1415, 0.5162, 0.2134], ["C", "2i", 0.1615, 0.2246, 0.2435], ["C", "2i", 0.1914, 0.8509, 0.5381], ["C", "2i", 0.2147, 0.6292, 0.6318], ["C", "2i", 0.2443, 0.2557, 0.3651], ["C", "2i", 0.2409, 0.7979, 0.6405], ["C", "2i", 0.2904, 0.1645, 0.6926], ["C", "2i", 0.3139, 0.8933, 0.7452], ["C", "2i", 0.4132, 0.1166, 0.884], ["C", "2i", 0.4595, 0.9899, 0.9436], ["C", "2i", 0.4597, 0.1817, 0.6358], ["H", "2i", 0.0113, 0.5754, 0.1878], ["H", "2i", 0.2107, 0.1547, 0.4039], ["H", "2i", 0.1801, 0.5517, 0.3039], ["H", "2i", 0.1623, 0.1186, 0.6346], ["H", "2i", 0.1898, 0.365, 0.4094], ["H", "2i", 0.2529, 0.5609, 0.174], ["H", "2i", 0.2604, 0.2803, 0.741], ["H", "2i", 0.3983, 0.2715, 0.3769], ["H", "2i", 0.4146, 0.7784, 0.3021], ["H", "2i", 0.4337, 0.2716, 0.5825], ["H", "2i", 0.4889, 0.0672, 0.5848], ["N", "2i", 0.1519, 0.8835, 0.45], ["N", "2i", 0.1876, 0.4901, 0.6204], ["N", "2i", 0.3329, 0.0557, 0.7728], ["S", "2i", 0.0257, 0.2635, 0.039], ["S", "2i", 0.1243, 0.0226, 0.1764], ["S", "2i", 0.3987, 0.7995, 0.858], ["S", "2i", 0.437, 0.3143, 0.9383]], "relaxed_in": "r²SCAN+rVV10", "starting_structure": "a measured one from the Crystallography Open Database"}, "values": {"sites": {"C1": {"Vzz_1e21_V_per_m2": 1.7, "asymmetry": 0.14}, "C2": {"Vzz_1e21_V_per_m2": -2.13, "asymmetry": 0.44}, "C3": {"Vzz_1e21_V_per_m2": 1.42, "asymmetry": 0.2}, "C4": {"Vzz_1e21_V_per_m2": -2.15, "asymmetry": 0.47}, "C5": {"Vzz_1e21_V_per_m2": -3.11, "asymmetry": 0.07}, "C6": {"Vzz_1e21_V_per_m2": -3.25, "asymmetry": 0.04}, "C7": {"Vzz_1e21_V_per_m2": 1.5, "asymmetry": 0.34}, "C8": {"Vzz_1e21_V_per_m2": -2.85, "asymmetry": 0.35}, "C9": {"Vzz_1e21_V_per_m2": 4.29, "asymmetry": 0.31}, "C10": {"Vzz_1e21_V_per_m2": -1.74, "asymmetry": 0.85}, "C11": {"Vzz_1e21_V_per_m2": -2.09, "asymmetry": 0.2}, "C12": {"Vzz_1e21_V_per_m2": -1.58, "asymmetry": 0.92}, "C13": {"Vzz_1e21_V_per_m2": 0.91, "asymmetry": 0.2}, "H1": {"Vzz_1e21_V_per_m2": 2.75, "asymmetry": 0.04, "isotope": "2H", "quadrupole_coupling_size_MHz": 0.19, "highest_NQR_line_MHz": 0.144}, "H2": {"Vzz_1e21_V_per_m2": 2.69, "asymmetry": 0.05, "isotope": "2H", "quadrupole_coupling_size_MHz": 0.186, "highest_NQR_line_MHz": 0.142}, "H3": {"Vzz_1e21_V_per_m2": 2.82, "asymmetry": 0.05, "isotope": "2H", "quadrupole_coupling_size_MHz": 0.195, "highest_NQR_line_MHz": 0.149}, "H4": {"Vzz_1e21_V_per_m2": 2.65, "asymmetry": 0.08, "isotope": "2H", "quadrupole_coupling_size_MHz": 0.183, "highest_NQR_line_MHz": 0.141}, "H5": {"Vzz_1e21_V_per_m2": 2.77, "asymmetry": 0.03, "isotope": "2H", "quadrupole_coupling_size_MHz": 0.191, "highest_NQR_line_MHz": 0.145}, "H6": {"Vzz_1e21_V_per_m2": 2.67, "asymmetry": 0.04, "isotope": "2H", "quadrupole_coupling_size_MHz": 0.185, "highest_NQR_line_MHz": 0.14}, "H7": {"Vzz_1e21_V_per_m2": 2.7, "asymmetry": 0.07, "isotope": "2H", "quadrupole_coupling_size_MHz": 0.187, "highest_NQR_line_MHz": 0.143}, "H8": {"Vzz_1e21_V_per_m2": 2.76, "asymmetry": 0.04, "isotope": "2H", "quadrupole_coupling_size_MHz": 0.191, "highest_NQR_line_MHz": 0.145}, "H9": {"Vzz_1e21_V_per_m2": 2.83, "asymmetry": 0.03, "isotope": "2H", "quadrupole_coupling_size_MHz": 0.196, "highest_NQR_line_MHz": 0.148}, "H10": {"Vzz_1e21_V_per_m2": 2.84, "asymmetry": 0.01, "isotope": "2H", "quadrupole_coupling_size_MHz": 0.196, "highest_NQR_line_MHz": 0.148}, "H11": {"Vzz_1e21_V_per_m2": 2.83, "asymmetry": 0.04, "isotope": "2H", "quadrupole_coupling_size_MHz": 0.196, "highest_NQR_line_MHz": 0.149}, "N1": {"Vzz_1e21_V_per_m2": -7.28, "asymmetry": 0.51, "Vzz_axis": "towards a neighbouring C", "isotope": "14N", "quadrupole_coupling_size_MHz": 3.6, "highest_NQR_line_MHz": 3.16}, "N2": {"Vzz_1e21_V_per_m2": -7.72, "asymmetry": 0.51, "Vzz_axis": "towards a neighbouring C", "isotope": "14N", "quadrupole_coupling_size_MHz": 3.81, "highest_NQR_line_MHz": 3.35}, "N3": {"Vzz_1e21_V_per_m2": -5.78, "asymmetry": 0.28, "Vzz_axis": "at 89° to its shortest bond (to C)", "isotope": "14N", "quadrupole_coupling_size_MHz": 2.86, "highest_NQR_line_MHz": 2.34}, "S1": {"Vzz_1e21_V_per_m2": 18.0, "asymmetry": 0.71, "isotope": "33S", "quadrupole_coupling_size_MHz": 30.2, "highest_NQR_line_MHz": 16.3}, "S2": {"Vzz_1e21_V_per_m2": 18.6, "asymmetry": 0.8, "isotope": "33S", "quadrupole_coupling_size_MHz": 31.3, "highest_NQR_line_MHz": 17.2}, "S3": {"Vzz_1e21_V_per_m2": 18.4, "asymmetry": 0.94, "isotope": "33S", "quadrupole_coupling_size_MHz": 30.8, "highest_NQR_line_MHz": 17.5}, "S4": {"Vzz_1e21_V_per_m2": -18.4, "asymmetry": 0.84, "isotope": "33S", "quadrupole_coupling_size_MHz": 30.8, "highest_NQR_line_MHz": 17.1}}}, "ground_state": {"method": "r²SCAN+rVV10", "program": "dft", "energy_above_hull_meV_per_atom": 279, "magnetic_order": "none"}, "notes_on_the_results": {"notes": ["By Löwdin's projections, N1's p orbital along the axis of Vzz holds 1.48 electrons, and the two across it 1.12 each on average; N2's p orbital along the axis of Vzz holds 1.48 electrons, and the two across it 1.12 each on average; N3's p orbital along the axis of Vzz holds 1.47 electrons, and the two across it 1.19 each on average. These counts move charge from anions to cations, so they compare only between sites with like neighbours, and to about 0.03 electron. In our tests such counts followed large changes of a gradient, but not always those of about 10%.", "At C1, C2, C3, C4, C5, C6, C7, C8, C9, C10, C11, C12, C13, H1, H2, H3, H4, H5, H6, H7, H8, H9, H10, H11, S1, S2, S3 and S4, a coarser mesh of k-points may change the gradient by up to a quarter, or by 0.04 × 10²¹ V/m² where it is small.", "Where the asymmetry is near 1, Vzz's sign and axis say little.", "The remaining notes are on the crystal's structure and ground state.", "Its volume ends 5% smaller than in the measured structure from which it began. The calculation leaves out thermal and zero-point expansion.", "The ground state's bands, in r²SCAN+rVV10, touch or overlap only slightly, and that functional can close a real gap."]}, "run_times": {"this_property": ["r²SCAN+rVV10 single point with electric field gradients, 2 runs (62 atoms): 53 s (90 k-points) and 2.4 min (160 k-points) on 16 vCPUs (Intel Xeon).", "r²SCAN+rVV10 single point (62 atoms, 140 k-points): 2.8 min on 16 vCPUs (Intel Xeon).", "Together these used 96 vCPU-minutes."]}}